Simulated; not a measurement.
{"formula": "Ca0.75Sr0.25SnO3", "space_group": "Pnma", "property": "random alloy", "of": {"alloy": "Ca1-xSrxSnO3", "x": 0.25}, "method": {"name": "r²SCAN on a special quasirandom cell of 120 atoms, at 0 K and without the entropy of mixing; the gap is HSE06's without spin–orbit coupling, self-consistent on one k-point, plus what a dense mesh adds in the end members, and with degenerate band edges averaged", "program": "The DFT code, and icet 4.0 for the arrangement", "known_error": "In our tests on 31 oxides and halides of Zn, Cd, Ga, In, Ge, Sn or Sb, HSE06's gap was nearly always narrower than the measured one, by 0.55 eV on average; in 15 alloys, mostly of tetrahedral semiconductors, its bowing was 0.2 eV off on average."}, "notes": ["In our tests two codes' mixing energies differed by up to 1.3 meV per atom, which here would be 0.03 eV in the interaction parameter.", "The distances are means over each shared site's 8 nearest atoms.", "Coordinates of k are in the reciprocal axes of the conventional cell."], "structure": {"cell": {"a": 5.699, "b": 7.946, "c": 5.569}, "sites": [[{"Ca": 0.75, "Sr": 0.25}, "4c", 0.0477, 0.25, 0.4876], ["Sn", "4a", 0, 0, 0], ["O", "4c", 0.4674, 0.25, 0.595], ["O", "8d", 0.2051, 0.5501, 0.7026]], "relaxed_in": "r²SCAN", "starting_structure": "one between the relaxed CaSnO3 and SrSnO3, both begun in the structure of CaSnO3, which is a measured one from the Crystallography Open Database"}, "values": {"band_gap_eV": 3.98, "band_gap_with_spin_orbit_eV": 3.98, "gap_type": "indirect", "valence_top_at": "zone-boundary point k = (0.5, 0, 0.5)", "conduction_bottom_at": "Γ", "least_direct_gap_eV": 4.21, "bowing_at_this_x_eV": 0.23, "end_members_gaps_in_this_structure_eV": {"CaSnO3": 4.19, "SrSnO3": 3.53}, "mixing_energy_meV_per_atom": 8.0, "interaction_parameter_eV_per_shared_site": 0.213, "formation_energy_eV_per_atom": -2.487, "density_g_per_cm3": 5.76, "volume_Å3_per_atom": 12.61, "volume_above_vegards_law_percent": 0.2, "mean_nearest_neighbour_distances_Å": {"Ca–O": 2.55, "Sr–O": 2.63}}, "ground_state": {"method": "r²SCAN", "program": "dft", "energy_above_hull_meV_per_atom": 8}, "notes_on_the_results": {"notes": ["The structure is the supercell's average, in CaSnO3's symmetry, and the atoms lie up to 0.15 Å from its sites. A learned potential took the relaxation's first steps, and DFT finished it.", "The formation energy is relative to fcc Ca, fcc Sr (ferromagnetic in r²SCAN, unlike the real metal; the moments lower that metal by about 8 meV per Sr atom), grey Sn and O₂ molecules.", "Another structure of this formula, one from the Materials Project in space group Pm, is level with the crystal, and has nearly the same volume."]}, "run_times": {"this_property": ["r²SCAN single point, 3 runs (20 atoms): from 10 s (36 k-points, spin-polarised) to 52 s (150 k-points) on 4 vCPUs, summing to 72 s.", "r²SCAN relaxation (20 atoms, 36 k-points, 5 steps): 17 s on 4 vCPUs (Intel Xeon).", "r²SCAN single point with band energies (20 atoms, 36 k-points, bands at 71 k-points): 7 s on 16 vCPUs (AMD EPYC).", "r²SCAN single point with band energies (20 atoms, 36 k-points, bands at 8 k-points): 17 s on 4 vCPUs (Intel Xeon).", "r²SCAN+SOC single point with band energies (20 atoms, 24 k-points, bands at 13 k-points): 12 s on 16 vCPUs (AMD EPYC).", "The learned potential PET-MAD, first guess at the structure, which DFT may not use (20 atoms): 12 s on 4 vCPUs (Intel Xeon).", "r²SCAN single point, 5 runs (20 atoms): from 9 s (48 k-points) to 23 s (36 k-points, spin-polarised) on 4 vCPUs, summing to 82 s.", "r²SCAN relaxation, 2 runs (20 atoms): 14 s (24 k-points, 5 steps) and 21 s (36 k-points, 4 steps) on 4 vCPUs (AMD EPYC).", "r²SCAN relaxation (120 atoms, 2×2×2 k-mesh, 4 steps): 57 s on 16 vCPUs (AMD EPYC).", "r²SCAN single point with band energies, 2 runs: 12 s (20 atoms, 36 k-points, bands at 72 k-points) and 30 s (120 atoms, 1 k-point, bands at 4 k-points) on 16 vCPUs (AMD EPYC).", "r²SCAN single point with band energies, 3 runs (20 atoms): from 5 s (6 k-points, bands at 4 k-points) to 13 s (36 k-points, bands at 18 k-points) on 4 vCPUs (AMD EPYC), summing to 26 s.", "The learned potential PET-MAD, relaxations of the shaken end members, with the choice of their supercell (120 atoms): 46 s on 4 vCPUs (Intel Xeon).", "HSE06 single point with band energies, 4 runs (20 atoms, bands at 4 k-points): from 12 s (24 k-points) to 37 s (6 k-points) on 16 vCPUs (AMD EPYC), summing to 96 s.", "icet and the learned potential PET-MAD, search for a special quasirandom structure, and its relaxation to start DFT from (120 atoms): 37 s on 4 vCPUs (Intel Xeon).", "r²SCAN+SOC single point with band energies, 2 runs (20 atoms, 6 k-points, bands at 4 k-points): 13 to 20 s each on 4 vCPUs (AMD EPYC).", "HSE06 single point with unfolded bands (120 atoms, 1 k-point, bands at 4 k-points): 46 min on 16 vCPUs (AMD EPYC).", "Together these used 14 vCPU-hours.", "Of these, the runs added for a random alloy's supercell (methods run: r²SCAN, a learned potential, HSE06, r²SCAN+SOC) used 13 vCPU-hours.", "A calculation may also rest on runs that weren't added for it.", "Its runs, timed or not, include those on its pure end members."]}}